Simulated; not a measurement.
{"material": "amorphous SiO₂/largely crystalline HfO₂ with an oxide layer of 50% Ga and 50% Lu", "family": "dipole layers between amorphous silica and largely crystalline hafnia", "design": {"dopant": "Ga", "codopant": "Lu", "share": 50}, "added_cations_1e14_per_cm2": {"Ga": 3.63, "Lu": 3.63}, "method": "Learned potentials made this structure. NEP89 quenched the two films, and PET-MAD relaxed them, and then, with every mass set to 25 u, melted the middle of the stack at 5000 K, held it at 3200 K for 4.5 ps, cooled it to 1400 K in 9 ps and then to 100 K, and relaxed it. r²SCAN at 500 eV (PAW, Γ point, dipole correction) then relaxed it for up to 12 steps, towards 0.12 eV/Å. Atoms tagged 0 stayed where the potentials put them, and those tagged 2 moved as one body. The undoped stacks' and crystalline oxides' values were calculated beforehand in the DFT code, with the same PAW files. A threshold shift is the vacuum step of a blank, which is the same stack with a layer of HfO₂, less this stack's.", "check_against_measurements": "This method missed its check: for six elements, differences between mean shifts were 0.32 V off, where 0.25 was allowed and predicting no change gives 0.44. That supports a large change's direction, and not its size. The other quantities are unchecked. No measured shift was compared for Ga. No measured shift was compared for Lu.", "limits": "There is no silicon channel, gate metal or fixed charge, and the layer was put at the interface by hand. The potentials have no explicit long-range electrostatics. PET-MAD's energies favour large dipoles more than r²SCAN's do, so it probably exaggerates differences between layers. The slab's free faces can set its gap. The melt's height is fixed by an assumed volume for each oxide, which the added thickness mostly repeats.", "note": "This is one small glass. Its step scatters from glass to glass by 0.6 to 1.2 V, depending on the layer, so only the mean of many is a prediction. A state's shares are as the DFT code divides it among the atoms, and another division would give other shares.", "zero_of_the_shifts": "The blank only adds HfO₂ to HfO₂, which should shift nothing, yet its vacuum step lies 0.26 ± 0.05 V from that of the stack with no layer, for an unknown cause. So the zero of these shifts is unsure by about that much, and those from the blank were mostly more negative than the measured ones.", "threshold_shift_of_all_cells_V": {"mean": 0.022, "standard_error": 0.071, "cells": 127, "mean_from_the_stack_with_no_layer": 0.288}, "r2SCAN": {"vacuum_step_hafnia_less_silica_eV": -1.274, "slab_gap_eV": 3.981, "highest_filled_state_shares": {"Si": 0.03, "O": 0.89, "Hf": 0.0, "Ga": 0.0, "Lu": 0.07}, "lowest_empty_state_shares": {"Si": 0.02, "O": 0.52, "Hf": 0.32, "Ga": 0.09, "Lu": 0.06}, "threshold_shift_V": -0.13, "largest_force_left_eV_per_angstrom": 0.102, "dopants": {"Ga": {"effective_coordination_number": 4.38, "oxygen_bond_angstrom": 1.877, "share_of_its_oxygens_on_Si": 0.44, "share_of_its_oxygens_on_Hf": 0.56}, "Lu": {"effective_coordination_number": 5.04, "oxygen_bond_angstrom": 2.185, "share_of_its_oxygens_on_Si": 0.47, "share_of_its_oxygens_on_Hf": 0.63}}, "Si_O_Si_bridges": 39, "oxygens_on_one_Si": 18, "O_O_bonds": 0}, "structure_from_the_learned_potentials": {"cell_angstrom": [10.5, 10.5, 29.0], "elements": "Si O Si O O Si Si O Si O O O O Si O Si O O O O Si O Si O O Si Si Si O O O O Si O O Si O O O Si O O O Si O Si O O O O O O O Si Si O O O O O O O Si Si Si O Si O O Si O O O Hf O O O Hf Hf O Hf O O O O O O O O O O Hf O O O Hf O O O Hf O O O O O Hf O O O Hf O Hf O Hf Hf O Hf O O O O O Hf Hf O Hf Hf O O O Hf O Hf Hf O O Hf O O O Hf O Hf Hf Ga Ga O O O O O O Lu O O O Ga Ga Lu O O Lu O Lu", "tags": "00001100011011111111101000011110101011010100110101001100111000000000110012211121221212212221111111212211222122122122121112221111221221122122211111111111111111111111", "positions_angstrom": [[4.75, 7.036, 8.745], [2.42, 5.132, 5.999], [0.911, 1.338, 6.264], [9.968, 1.146, 5.495], [6.897, 1.33, 9.995], [7.216, 5.546, 9.407], [4.015, 5.354, 6.377], [6.361, 6.863, 8.955], [9.177, 10.267, 5.928], [0.136, 10.257, 12.326], [8.142, 0.56, 12.119], [8.077, 5.046, 8.098], [4.088, 8.406, 13.885], [4.061, 0.615, 11.012], [6.24, 4.476, 10.075], [10.422, 9.117, 13.511], [0.555, 3.614, 15.214], [4.363, 3.783, 12.574], [4.507, 0.709, 9.472], [2.006, 8.832, 9.612], [1.777, 4.775, 9.422], [4.184, 5.686, 7.986], [2.954, 8.305, 10.82], [8.884, 2.545, 8.21], [4.571, 6.675, 5.588], [6.017, 2.934, 6.352], [1.333, 4.062, 6.592], [6.838, 1.425, 11.626], [5.787, 6.302, 13.496], [8.065, 5.965, 10.802], [3.488, 9.7, 11.443], [9.097, 10.41, 7.568], [3.088, 3.463, 11.638], [2.568, 8.235, 5.608], [3.072, 1.845, 11.369], [8.727, 3.839, 7.236], [2.178, 7.416, 11.922], [5.321, 0.854, 12.072], [7.56, 3.459, 6.147], [0.27, 3.838, 11.772], [10.188, 4.301, 6.599], [6.816, 2.756, 12.492], [1.618, 2.688, 5.758], [0.97, 7.788, 8.96], [1.706, 6.323, 9.043], [9.687, 0.858, 11.604], [4.386, 8.223, 7.684], [9.99, 2.428, 11.962], [6.209, 0.022, 7.604], [9.784, 0.724, 10.0], [0.701, 8.116, 7.426], [10.209, 9.089, 5.407], [3.066, 4.388, 10.33], [5.544, 7.813, 14.068], [6.171, 10.5, 5.974], [0.667, 1.459, 7.864], [10.158, 7.637, 9.883], [7.89, 4.83, 13.956], [4.161, 7.411, 10.199], [5.818, 1.536, 5.512], [7.659, 10.104, 5.398], [1.819, 3.884, 8.114], [4.148, 8.184, 6.062], [5.887, 1.155, 8.713], [1.2, 8.951, 6.122], [4.926, 4.071, 5.959], [9.696, 1.158, 8.454], [5.078, 9.391, 5.472], [0.438, 4.264, 10.217], [1.614, 2.61, 15.923], [1.77, 10.483, 6.134], [5.759, 2.565, 7.922], [6.837, 4.352, 19.884], [4.274, 2.518, 23.178], [0.273, 9.521, 21.59], [6.388, 2.351, 17.954], [4.203, 4.136, 19.452], [0.416, 9.457, 19.421], [6.94, 7.768, 22.075], [9.572, 2.62, 18.718], [4.276, 6.016, 23.177], [3.13, 0.768, 23.6], [1.25, 8.741, 14.41], [5.572, 7.766, 23.547], [6.096, 1.193, 14.865], [0.276, 6.02, 21.589], [5.524, 9.52, 21.591], [2.926, 2.244, 14.921], [0.321, 4.268, 23.544], [8.05, 2.518, 21.786], [8.052, 6.018, 21.784], [4.684, 2.339, 13.989], [6.887, 7.139, 18.555], [5.304, 5.509, 17.325], [1.345, 4.204, 19.79], [7.471, 0.273, 18.302], [1.376, 7.785, 20.056], [4.34, 7.561, 19.658], [8.38, 4.268, 23.597], [5.154, 2.389, 19.584], [5.521, 2.519, 21.591], [3.132, 7.769, 23.599], [0.951, 1.484, 16.89], [2.014, 9.57, 18.229], [0.27, 2.517, 21.587], [9.525, 2.517, 23.174], [3.129, 4.268, 23.602], [8.03, 1.074, 16.489], [5.571, 4.267, 23.547], [9.528, 9.517, 23.178], [3.89, 0.942, 19.429], [9.525, 6.017, 23.175], [0.324, 0.769, 23.546], [6.726, 5.472, 15.424], [1.688, 4.268, 22.074], [2.802, 9.519, 21.787], [7.613, 10.166, 14.997], [5.524, 6.017, 21.59], [8.56, 6.476, 15.952], [7.525, 9.032, 16.665], [8.959, 9.521, 18.862], [8.382, 0.77, 23.602], [4.276, 9.518, 23.176], [6.938, 0.768, 22.076], [9.45, 9.841, 14.571], [0.784, 6.034, 19.248], [3.863, 9.417, 19.061], [5.839, 7.332, 15.63], [2.799, 2.519, 21.789], [2.803, 6.017, 21.787], [1.042, 2.409, 18.755], [5.572, 0.77, 23.549], [1.688, 0.767, 22.072], [5.25, 5.819, 19.376], [9.781, 7.733, 12.938], [8.05, 9.518, 21.794], [1.69, 7.768, 22.073], [1.142, 0.787, 19.904], [8.381, 7.765, 23.601], [0.323, 7.769, 23.546], [6.938, 4.268, 22.073], [5.758, 9.772, 18.3], [8.652, 7.546, 17.622], [8.215, 3.961, 18.49], [6.777, 2.463, 16.151], [9.63, 6.766, 11.379], [10.124, 5.164, 12.446], [6.649, 8.938, 13.77], [3.946, 8.483, 17.162], [2.371, 6.371, 15.117], [7.814, 4.015, 16.52], [6.876, 1.045, 20.011], [3.374, 5.096, 16.563], [2.163, 6.214, 17.837], [2.318, 3.416, 17.219], [9.339, 5.651, 18.615], [2.52, 7.528, 13.697], [5.752, 8.129, 17.306], [6.545, 4.803, 12.119], [1.726, 3.695, 12.464], [5.435, 3.731, 15.221], [1.939, 8.087, 16.63], [0.104, 7.826, 17.85], [9.833, 5.207, 14.604]]}, "structure_after_r2SCAN": {"cell_angstrom": [10.5, 10.5, 29.0], "elements": "Si O Si O O Si Si O Si O O O O Si O Si O O O O Si O Si O O Si Si Si O O O O Si O O Si O O O Si O O O Si O Si O O O O O O O Si Si O O O O O O O Si Si Si O Si O O Si O O O Hf O O O Hf Hf O Hf O O O O O O O O O O Hf O O O Hf O O O Hf O O O O O Hf O O O Hf O Hf O Hf Hf O Hf O O O O O Hf Hf O Hf Hf O O O Hf O Hf Hf O O Hf O O O Hf O Hf Hf Ga Ga O O O O O O Lu O O O Ga Ga Lu O O Lu O Lu", "tags": "00001100011011111111101000011110101011010100110101001100111000000000110012211121221212212221111111212211222122122122121112221111221221122122211111111111111111111111", "positions_angstrom": [[4.75, 7.036, 8.745], [2.42, 5.132, 5.999], [0.911, 1.338, 6.264], [9.968, 1.146, 5.495], [6.943, 1.306, 9.966], [7.217, 5.551, 9.39], [4.015, 5.354, 6.377], [6.361, 6.863, 8.955], [9.177, 10.267, 5.928], [0.177, 10.251, 12.264], [8.19, 0.686, 12.196], [8.077, 5.046, 8.098], [4.107, 8.747, 13.764], [4.099, 0.69, 11.026], [6.23, 4.492, 10.046], [10.472, 9.137, 13.472], [0.462, 3.82, 15.098], [4.389, 3.937, 12.562], [4.498, 0.78, 9.471], [2.009, 8.842, 9.585], [1.787, 4.784, 9.411], [4.184, 5.686, 7.986], [2.975, 8.368, 10.795], [8.884, 2.545, 8.21], [4.571, 6.675, 5.588], [6.017, 2.934, 6.352], [1.333, 4.062, 6.592], [6.868, 1.513, 11.587], [5.804, 6.659, 13.39], [8.056, 6.01, 10.767], [3.473, 9.784, 11.392], [9.097, 10.41, 7.568], [3.128, 3.556, 11.628], [2.568, 8.235, 5.608], [3.135, 1.933, 11.435], [8.727, 3.839, 7.236], [2.233, 7.47, 11.914], [5.384, 0.912, 12.033], [7.56, 3.459, 6.147], [0.317, 3.884, 11.797], [10.188, 4.301, 6.599], [6.887, 2.891, 12.361], [1.618, 2.688, 5.758], [0.97, 7.788, 8.96], [1.703, 6.328, 9.032], [9.74, 0.898, 11.608], [4.386, 8.223, 7.684], [10.115, 2.437, 11.996], [6.209, 0.022, 7.604], [9.77, 0.754, 10.008], [0.701, 8.116, 7.426], [10.209, 9.089, 5.407], [3.1, 4.429, 10.293], [5.579, 8.19, 13.939], [6.171, 10.5, 5.974], [0.667, 1.459, 7.864], [10.165, 7.657, 9.889], [7.794, 5.067, 13.807], [4.176, 7.452, 10.193], [5.818, 1.536, 5.512], [7.659, 10.104, 5.398], [1.819, 3.884, 8.114], [4.148, 8.184, 6.062], [5.887, 1.155, 8.713], [1.2, 8.951, 6.122], [4.926, 4.071, 5.959], [9.696, 1.158, 8.454], [5.078, 9.391, 5.472], [0.472, 4.262, 10.226], [1.503, 2.907, 15.921], [1.77, 10.483, 6.134], [5.759, 2.565, 7.922], [6.873, 4.865, 19.702], [4.316, 3.058, 22.968], [0.316, 10.061, 21.38], [6.558, 2.904, 17.725], [4.282, 4.703, 18.998], [0.532, 9.97, 19.175], [6.982, 8.308, 21.866], [9.44, 3.048, 18.612], [4.318, 6.556, 22.967], [3.173, 1.308, 23.39], [1.312, 8.762, 14.34], [5.615, 8.306, 23.338], [6.076, 1.491, 14.793], [0.318, 6.56, 21.38], [5.566, 10.06, 21.382], [2.866, 2.486, 15.024], [0.363, 4.808, 23.335], [8.092, 3.058, 21.577], [8.094, 6.558, 21.575], [4.593, 2.58, 14.07], [6.991, 7.684, 18.378], [5.63, 5.859, 17.155], [1.363, 4.734, 19.654], [7.656, 0.857, 18.105], [1.384, 8.293, 19.866], [4.473, 8.111, 19.444], [8.422, 4.808, 23.388], [5.282, 2.951, 19.354], [5.563, 3.059, 21.381], [3.174, 8.309, 23.389], [0.839, 1.831, 16.944], [2.173, 9.996, 18.067], [0.313, 3.057, 21.377], [9.568, 3.057, 22.965], [3.172, 4.808, 23.393], [8.168, 1.529, 16.188], [5.614, 4.807, 23.337], [9.57, 10.057, 22.968], [4.028, 1.518, 19.189], [9.567, 6.557, 22.965], [0.366, 1.309, 23.337], [6.682, 5.901, 15.292], [1.731, 4.808, 21.864], [2.844, 10.059, 21.578], [7.737, 10.574, 14.718], [5.566, 6.557, 21.38], [8.517, 6.9, 15.764], [7.612, 9.512, 16.432], [9.082, 10.032, 18.619], [8.424, 1.31, 23.392], [4.318, 10.058, 22.967], [6.981, 1.308, 21.867], [9.549, 9.922, 14.527], [0.817, 6.553, 19.064], [4.036, 9.993, 18.861], [5.875, 7.768, 15.508], [2.841, 3.059, 21.579], [2.845, 6.557, 21.578], [0.928, 2.924, 18.732], [5.614, 1.31, 23.339], [1.73, 1.307, 21.863], [5.407, 6.395, 19.181], [9.8, 7.747, 12.942], [8.093, 10.058, 21.584], [1.733, 8.308, 21.864], [1.263, 1.271, 19.743], [8.424, 8.305, 23.392], [0.365, 8.309, 23.336], [6.98, 4.808, 21.864], [5.965, 10.335, 18.164], [8.749, 8.02, 17.376], [8.198, 4.461, 18.242], [6.924, 2.895, 15.882], [9.616, 6.782, 11.367], [10.118, 5.201, 12.415], [6.694, 9.299, 13.624], [4.142, 9.126, 16.96], [2.78, 6.592, 15.157], [8.019, 4.432, 16.228], [6.961, 1.61, 19.798], [3.54, 5.328, 16.74], [2.33, 6.686, 17.79], [2.118, 3.837, 17.172], [9.394, 6.113, 18.378], [2.681, 7.628, 13.659], [5.929, 8.756, 17.089], [6.471, 4.946, 12.088], [1.786, 3.821, 12.471], [5.428, 4.042, 15.153], [2.168, 8.44, 16.5], [0.212, 8.263, 17.606], [9.68, 5.397, 14.548]]}, "run_times": ["melt and quench of 2 cells with the learned potential PET-MAD, 64 runs (164 atoms): 2,019 to 6,539 s each on 4 vCPUs (AMD EPYC, Intel Xeon).", "r²SCAN relaxation, 128 runs (164 atoms): 152 to 1,283 s each on 16 vCPUs (AMD EPYC, Intel Xeon).", "HSE06 single point, 3 runs (164 atoms): 629 to 732 s each on 16 vCPUs (AMD EPYC)."]}